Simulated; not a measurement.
{"formula": "Sr2Pd3ZnAl4", "space_group": "P-4m2", "property": "plasma frequency and Fermi velocity", "method": {"name": "r²SCAN", "program": "The DFT code and BoltzTraP2 26.3.1", "known_error": "In our tests on 28 metals, its plasma frequencies missed the measured ones by 13% in the median and were mostly too high, most of all in the magnets Fe and FeSn, at 1.7 and 2.6 times the measured."}, "notes": ["BoltzTraP2 interpolated the bands from 252 irreducible k-points. The sums over the Fermi surface are at 300 K, without spin–orbit coupling. The plasma frequency is Drude's, unscreened. All electrons are taken to have one mean free path λ, which isn't calculated. Correlations that make electrons heavier are left out."], "structure": {"cell": {"a": 4.432, "c": 10.295}, "sites": [["Sr", "2g", 0, 0.5, 0.2447], ["Pd", "1a", 0, 0, 0], ["Pd", "2g", 0, 0.5, 0.6256], ["Zn", "1b", 0.5, 0.5, 0], ["Al", "1c", 0.5, 0.5, 0.5], ["Al", "1d", 0, 0, 0.5], ["Al", "2g", 0, 0.5, 0.8758]], "relaxed_in": "r²SCAN", "starting_structure": "a calculated one from the Alexandria database"}, "values": {"plasma_frequency_eV": 4.74, "rms_fermi_velocity_1e5_m_per_s": 5.9, "resistivity_times_mean_free_path_1e-16_ohm_m2": 13.7, "lowest_plasma_frequency_eV": 3.48, "highest_plasma_frequency_eV": 5.26, "resistivity_times_mean_free_path_along_best_axis_1e-16_ohm_m2": 10.9, "resistivity_times_mean_free_path_along_worst_axis_1e-16_ohm_m2": 28.2}, "ground_state": {"method": "r²SCAN", "program": "dft", "energy_above_hull_meV_per_atom": 49, "magnetic_order": "none"}, "notes_on_the_results": {"notes": ["The plasma frequency is 5.26 eV in the ab plane and 3.48 along c, with a root mean square of 4.74. On their own k-mesh, these sums have 0.50 states per eV and atom at the Fermi level.", "The resistivity times λ is 10.9 × 10⁻¹⁶ Ω m² in the ab plane and 28.2 along c, with a harmonic mean of 13.7."]}, "run_times": {"this_property": ["r²SCAN single point with band energies (10 atoms, 256 k-points, bands at 50 k-points): 25 s on 4 vCPUs (AMD EPYC).", "r²SCAN single point with band energies, 4 runs (10 atoms, 256 k-points): from 8 s (bands at 252 k-points) to 20 s (bands at 320 k-points) on 16 vCPUs (AMD EPYC), summing to 62 s.", "BoltzTraP2, band interpolation and Boltzmann transport, 3 runs (10 atoms, 8 bands): from 6 s (115 irreducible k-points) to 8 s (50 irreducible k-points) on 4 vCPUs, summing to 21 s.", "Together these used 20 vCPU-minutes."]}}